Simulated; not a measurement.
{"series": "the passivants of one O vacancy (at O201, a vacancy of O) in a stack of amorphous ZrO₂ on amorphous Al₂O₃, by the passivant", "what_changes": "the passivant", "about": "These values are gathered from the members' own records, and the series may have further members that aren't given here. A pair of members is compared in the methods that have both. The methods disagree on it if two put it in opposite orders, each by more than any stated margin, and it's otherwise too close to tell if one is within that margin. Signs are counted likewise. A percentage is null where the mean size is within the margin. Agreement between methods doesn't show that they're right.", "quantities": [{"quantity": "the binding energy against the free atoms or radicals, in eV, with the Fermi level at mid-gap in amorphous ZrO₂", "methods_and_checks": ["Plane-wave PAW DFT, with waves that fade out about a cutoff of 510 eV and end at 561, the one k-point (¼, ¼, ¼) and 0.01 eV of Gaussian smearing. The meta-GGA r²SCAN and the screened hybrid HSE06 each relaxed all the atoms, at a fixed lattice. The learned potential PET-MAD proposed the forms. Each defect is in its lowest held charge, and a group such as OH is whole unless a note says otherwise. A layer's band edges are calculated apart, in the same functional on a k-mesh, and lined up by the potential at its inner atoms. They are the bulk material's, and lack a thin layer's confinement, though a monolayer's are those of the lone sheet. A crystal's have r²SCAN's shift from spin–orbit coupling, which nothing else has, and a glass's lie in the tails of its bands. Against 10 measured activation energies of H₂'s reaction with dangling bonds and of the H's loss, with zero-point terms, HSE06 was 0.35 eV off on average (16% of their size). That missed our marks, but beat predicting no change between like cases. The others' mean misses were: HISS 0.36 eV (17%), r²SCAN 0.39 eV (18%). At the Si and Ge of a channel, its barriers counted from H₂ in the gas were on average 0.33 eV too low (21%), and its energies to free an H atom 0.48 eV too high (18%). Some of the measured barriers count from H₂ dissolved in the oxide, which could move that first error by 0.1 eV (6%) either way. Those are all in Si, SiGe, SiC or SiO₂, and no other material's, passivant's or step's energy was checked. r²SCAN's anharmonic X–H stretches were on average 2.6% from 12 measured ones, some of them on free surfaces. That failed our check, as it did no better between like cases than predicting no change. Against 10 measured levels of dangling bonds at Si and SiC under SiO₂, HSE06 was 0.58 eV off on average (28% of the gap). That failed our check, as it did no better between like cases than predicting no change. On Si its +1/0 levels were on average 0.31 eV too low (28%), and its 0/−1 levels 0.13 eV too high (12%). On SiC those of a C adatom over a second-layer C, which may not be the measured centre, were 2.01 eV too high (62%). Against 46 measured levels of main-group defects in bulk crystals, placed in the middle of such stacks' channels, HSE06 gave a value for 43, and was 0.13 eV off on average (7% of the gap). That missed our marks, but beat predicting no change between like cases. Against 24 measured levels of transition metals placed likewise, HSE06 was 0.18 eV off on average (13% of the gap). That passed our check. Against 9 measured levels in insulators, which are less surely assigned, HSE06 gave a value for 7, and was 0.54 eV off on average (8% of the insulator's calculated gap), mostly too low. That missed our marks, but beat predicting no change between like cases. Against 36 measured valence offsets at insulators, HSE06 was 0.73 eV off on average (36% of their size), mostly too low. That missed our marks, but beat predicting no change between like cases. HSE06's isotropic hyperfine couplings were a median of 22% from 9 measured ones. That missed our marks, but beat predicting no change between like cases."], "members": [{"member": "F", "note": "At mid-gap HSE06 has the charge +2 when bare, and +1 with the passivant. Bare: In HSE06's charge +2 the atoms that have moved or rebonded reach nearly or right across the cell, so that form may need its own periodic images. Bare: In HSE06 these atoms have left their sites in the clean stack, by up to 1.7 Å: in charge +2, +1 and 0, O208. The energies and levels of such a charge include that rearrangement. Bare: In HSE06's charge +2, +1 and 0 the stack has rebonded well beyond the defect, and an atom over 5 Å away has moved by over 1 Å. Its energy and levels include that rearrangement."}, {"member": "H", "note": "At mid-gap HSE06 has the charge +2 when bare, and +3 with the passivant. Bare: In HSE06's charge +2 the atoms that have moved or rebonded reach nearly or right across the cell, so that form may need its own periodic images. In HSE06's charge +3 the passivant has left the vacancy's neighbours, and bonds only to O243. That charge's energies and levels are those of the open vacancy with the passivant beside it. Bare: In HSE06 these atoms have left their sites in the clean stack, by up to 1.7 Å: in charge +2, +1 and 0, O208. The energies and levels of such a charge include that rearrangement. Bare: In HSE06's charge +2, +1 and 0 the stack has rebonded well beyond the defect, and an atom over 5 Å away has moved by over 1 Å. Its energy and levels include that rearrangement. With the passivant: In r²SCAN charge +3 lies 1.28 eV lower, by its relaxation alone, once the defect has moved to a site nearby, which isn't counted here. With the passivant: In r²SCAN charge +1 lies 0.20 eV lower, by its relaxation alone, once the defect has moved to a site nearby, which isn't counted here. With the passivant: In HSE06 these atoms have left their sites in the clean stack, by up to 1.7 Å: in charge +3, Al158 and O208. The energies and levels of such a charge include that rearrangement. With the passivant: In HSE06's charge +3 the stack has rebonded well beyond the defect, and an atom over 5 Å away has moved by over 1 Å. Its energy and levels include that rearrangement.", "HSE06": 2.45, "HISS": 2.58}]}, {"quantity": "the energy that passivation takes up, in eV, with atoms exchanged with their elements and the Fermi level at mid-gap in amorphous ZrO₂", "methods_and_checks": ["Plane-wave PAW DFT, with waves that fade out about a cutoff of 510 eV and end at 561, the one k-point (¼, ¼, ¼) and 0.01 eV of Gaussian smearing. The meta-GGA r²SCAN and the screened hybrid HSE06 each relaxed all the atoms, at a fixed lattice. The learned potential PET-MAD proposed the forms. Each defect is in its lowest held charge, and a group such as OH is whole unless a note says otherwise. A layer's band edges are calculated apart, in the same functional on a k-mesh, and lined up by the potential at its inner atoms. They are the bulk material's, and lack a thin layer's confinement, though a monolayer's are those of the lone sheet. A crystal's have r²SCAN's shift from spin–orbit coupling, which nothing else has, and a glass's lie in the tails of its bands. Against 10 measured activation energies of H₂'s reaction with dangling bonds and of the H's loss, with zero-point terms, HSE06 was 0.35 eV off on average (16% of their size). That missed our marks, but beat predicting no change between like cases. The others' mean misses were: HISS 0.36 eV (17%), r²SCAN 0.39 eV (18%). At the Si and Ge of a channel, its barriers counted from H₂ in the gas were on average 0.33 eV too low (21%), and its energies to free an H atom 0.48 eV too high (18%). Some of the measured barriers count from H₂ dissolved in the oxide, which could move that first error by 0.1 eV (6%) either way. Those are all in Si, SiGe, SiC or SiO₂, and no other material's, passivant's or step's energy was checked. r²SCAN's anharmonic X–H stretches were on average 2.6% from 12 measured ones, some of them on free surfaces. That failed our check, as it did no better between like cases than predicting no change. Against 10 measured levels of dangling bonds at Si and SiC under SiO₂, HSE06 was 0.58 eV off on average (28% of the gap). That failed our check, as it did no better between like cases than predicting no change. On Si its +1/0 levels were on average 0.31 eV too low (28%), and its 0/−1 levels 0.13 eV too high (12%). On SiC those of a C adatom over a second-layer C, which may not be the measured centre, were 2.01 eV too high (62%). Against 46 measured levels of main-group defects in bulk crystals, placed in the middle of such stacks' channels, HSE06 gave a value for 43, and was 0.13 eV off on average (7% of the gap). That missed our marks, but beat predicting no change between like cases. Against 24 measured levels of transition metals placed likewise, HSE06 was 0.18 eV off on average (13% of the gap). That passed our check. Against 9 measured levels in insulators, which are less surely assigned, HSE06 gave a value for 7, and was 0.54 eV off on average (8% of the insulator's calculated gap), mostly too low. That missed our marks, but beat predicting no change between like cases. Against 36 measured valence offsets at insulators, HSE06 was 0.73 eV off on average (36% of their size), mostly too low. That missed our marks, but beat predicting no change between like cases. HSE06's isotropic hyperfine couplings were a median of 22% from 9 measured ones. That missed our marks, but beat predicting no change between like cases."], "members": [{"member": "F", "note": "At mid-gap HSE06 has the charge +2 when bare, and +1 with the passivant. Bare: In HSE06's charge +2 the atoms that have moved or rebonded reach nearly or right across the cell, so that form may need its own periodic images. Bare: In HSE06 these atoms have left their sites in the clean stack, by up to 1.7 Å: in charge +2, +1 and 0, O208. The energies and levels of such a charge include that rearrangement. Bare: In HSE06's charge +2, +1 and 0 the stack has rebonded well beyond the defect, and an atom over 5 Å away has moved by over 1 Å. Its energy and levels include that rearrangement."}, {"member": "H", "note": "At mid-gap HSE06 has the charge +2 when bare, and +3 with the passivant. Bare: In HSE06's charge +2 the atoms that have moved or rebonded reach nearly or right across the cell, so that form may need its own periodic images. In HSE06's charge +3 the passivant has left the vacancy's neighbours, and bonds only to O243. That charge's energies and levels are those of the open vacancy with the passivant beside it. Bare: In HSE06 these atoms have left their sites in the clean stack, by up to 1.7 Å: in charge +2, +1 and 0, O208. The energies and levels of such a charge include that rearrangement. Bare: In HSE06's charge +2, +1 and 0 the stack has rebonded well beyond the defect, and an atom over 5 Å away has moved by over 1 Å. Its energy and levels include that rearrangement. With the passivant: In r²SCAN charge +3 lies 1.28 eV lower, by its relaxation alone, once the defect has moved to a site nearby, which isn't counted here. With the passivant: In r²SCAN charge +1 lies 0.20 eV lower, by its relaxation alone, once the defect has moved to a site nearby, which isn't counted here. With the passivant: In HSE06 these atoms have left their sites in the clean stack, by up to 1.7 Å: in charge +3, Al158 and O208. The energies and levels of such a charge include that rearrangement. With the passivant: In HSE06's charge +3 the stack has rebonded well beyond the defect, and an atom over 5 Å away has moved by over 1 Å. Its energy and levels include that rearrangement.", "r²SCAN": 0.09}]}, {"quantity": "the level +1/0 with the passivant, in eV over the valence edge of amorphous ZrO₂", "methods_and_checks": ["Plane-wave PAW DFT, with waves that fade out about a cutoff of 510 eV and end at 561, the one k-point (¼, ¼, ¼) and 0.01 eV of Gaussian smearing. The meta-GGA r²SCAN and the screened hybrid HSE06 each relaxed all the atoms, at a fixed lattice. The learned potential PET-MAD proposed the forms. Each defect is in its lowest held charge, and a group such as OH is whole unless a note says otherwise. A layer's band edges are calculated apart, in the same functional on a k-mesh, and lined up by the potential at its inner atoms. They are the bulk material's, and lack a thin layer's confinement, though a monolayer's are those of the lone sheet. A crystal's have r²SCAN's shift from spin–orbit coupling, which nothing else has, and a glass's lie in the tails of its bands. Against 10 measured activation energies of H₂'s reaction with dangling bonds and of the H's loss, with zero-point terms, HSE06 was 0.35 eV off on average (16% of their size). That missed our marks, but beat predicting no change between like cases. The others' mean misses were: HISS 0.36 eV (17%), r²SCAN 0.39 eV (18%). At the Si and Ge of a channel, its barriers counted from H₂ in the gas were on average 0.33 eV too low (21%), and its energies to free an H atom 0.48 eV too high (18%). Some of the measured barriers count from H₂ dissolved in the oxide, which could move that first error by 0.1 eV (6%) either way. Those are all in Si, SiGe, SiC or SiO₂, and no other material's, passivant's or step's energy was checked. r²SCAN's anharmonic X–H stretches were on average 2.6% from 12 measured ones, some of them on free surfaces. That failed our check, as it did no better between like cases than predicting no change. Against 10 measured levels of dangling bonds at Si and SiC under SiO₂, HSE06 was 0.58 eV off on average (28% of the gap). That failed our check, as it did no better between like cases than predicting no change. On Si its +1/0 levels were on average 0.31 eV too low (28%), and its 0/−1 levels 0.13 eV too high (12%). On SiC those of a C adatom over a second-layer C, which may not be the measured centre, were 2.01 eV too high (62%). Against 46 measured levels of main-group defects in bulk crystals, placed in the middle of such stacks' channels, HSE06 gave a value for 43, and was 0.13 eV off on average (7% of the gap). That missed our marks, but beat predicting no change between like cases. Against 24 measured levels of transition metals placed likewise, HSE06 was 0.18 eV off on average (13% of the gap). That passed our check. Against 9 measured levels in insulators, which are less surely assigned, HSE06 gave a value for 7, and was 0.54 eV off on average (8% of the insulator's calculated gap), mostly too low. That missed our marks, but beat predicting no change between like cases. Against 36 measured valence offsets at insulators, HSE06 was 0.73 eV off on average (36% of their size), mostly too low. That missed our marks, but beat predicting no change between like cases. HSE06's isotropic hyperfine couplings were a median of 22% from 9 measured ones. That missed our marks, but beat predicting no change between like cases."], "members": [{"member": "F", "note": "Bare: In HSE06 these atoms have left their sites in the clean stack, by up to 1.7 Å: in charge +2, +1 and 0, O208. The energies and levels of such a charge include that rearrangement. Bare: In HSE06's charge +2, +1 and 0 the stack has rebonded well beyond the defect, and an atom over 5 Å away has moved by over 1 Å. Its energy and levels include that rearrangement.", "HSE06": 4.7, "HISS": 5.4, "TASK": 4.37, "r²SCAN": 3.9}, {"member": "H", "note": "In HSE06's charge +3 the passivant has left the vacancy's neighbours, and bonds only to O243. That charge's energies and levels are those of the open vacancy with the passivant beside it. Bare: In HSE06 these atoms have left their sites in the clean stack, by up to 1.7 Å: in charge +2, +1 and 0, O208. The energies and levels of such a charge include that rearrangement. Bare: In HSE06's charge +2, +1 and 0 the stack has rebonded well beyond the defect, and an atom over 5 Å away has moved by over 1 Å. Its energy and levels include that rearrangement. With the passivant: In r²SCAN charge +3 lies 1.28 eV lower, by its relaxation alone, once the defect has moved to a site nearby, which isn't counted here. With the passivant: In r²SCAN charge +1 lies 0.20 eV lower, by its relaxation alone, once the defect has moved to a site nearby, which isn't counted here. With the passivant: In HSE06 these atoms have left their sites in the clean stack, by up to 1.7 Å: in charge +3, Al158 and O208. The energies and levels of such a charge include that rearrangement. With the passivant: In HSE06's charge +3 the stack has rebonded well beyond the defect, and an atom over 5 Å away has moved by over 1 Å. Its energy and levels include that rearrangement.", "HSE06": 4.66, "HISS": 5.32, "TASK": 4.33, "r²SCAN": 3.86}], "agreement": {"margin": 0.05, "HISS against HSE06": {"on_each_member's_sign": {"agree": 2, "disagree": 0}, "on_each_pair's_order": {"agree": 0, "disagree": 0, "too_close_to_tell": 1}, "mean_difference": 0.68, "mean_absolute_difference_as_percent_of_the_mean_size": 14.5, "mean_absolute_difference_in_changes_between_members_as_percent_of_their_mean_size": null}, "TASK against HSE06": {"on_each_member's_sign": {"agree": 2, "disagree": 0}, "on_each_pair's_order": {"agree": 0, "disagree": 0, "too_close_to_tell": 1}, "mean_difference": -0.33, "mean_absolute_difference_as_percent_of_the_mean_size": 7.1, "mean_absolute_difference_in_changes_between_members_as_percent_of_their_mean_size": null}, "r²SCAN against HSE06": {"on_each_member's_sign": {"agree": 2, "disagree": 0}, "on_each_pair's_order": {"agree": 0, "disagree": 0, "too_close_to_tell": 1}, "mean_difference": -0.8, "mean_absolute_difference_as_percent_of_the_mean_size": 17.1, "mean_absolute_difference_in_changes_between_members_as_percent_of_their_mean_size": null}}}]}